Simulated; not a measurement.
{"formula": "CaMnZnH6", "space_group": "P6_3/mmc", "property": "magnetic ground state among collinear orders", "method": {"name": "r²SCAN", "program": "dft", "known_error": "On insulators without a U in our tests, it told rightly whether a magnet has a net moment or is an antiferromagnet in 124 of 135, missed measured ordered moments by 0.4 μB on average, and gave an order to 9 of 22 that really have none. Its competing phases and elements may have used any of our builds. Put on one zero, their energies agreed within 0.13 meV per atom in nine of ten, but about one magnetic run in fifty ended in another state."}, "notes": ["The moments are spins alone, and a site's is that within a sphere whose radius is about 0.4 of its atom's shortest bond."], "caution": "Some of these results are doubtful; see the notes after them.", "values": {"magnetic_order": "antiferromagnetic", "kind_of_order_is_decided_in_this_method": true, "net_moment_μB_per_formula_unit": 0.0, "site_moments_μB": {"Mn": [0.7, -0.7]}, "list_of_orders": [{"order": "the ground state's order (spins opposed in 2/3 of the Mn–Mn pairs at 4.48 Å, 1/3 at 5.14 Å and 2/3 at 6.82 Å)", "energy_meV_per_magnetic_atom": -63}, {"order": "spins opposed in 2/3 of the Mn–Mn pairs at 4.48 Å, 2/3 at 5.14 Å and none at 6.82 Å", "energy_meV_per_magnetic_atom": -60}, {"order": "spins opposed in 2/3 of the Mn–Mn pairs at 4.48 Å, 1/3 at 5.14 Å and all at 6.82 Å", "energy_meV_per_magnetic_atom": -58}, {"order": "parallel spins (1.4 μB on Mn)", "energy_meV_per_magnetic_atom": 0}]}, "structure": {"cell": {"a": 4.476, "c": 8.888}, "sites": [["Ca", "2a", 0, 0, 0], ["Mn", "2c", "1/3", "2/3", 0.25], ["Zn", "2d", "1/3", "2/3", 0.75], ["H", "12k", 0.4822, 0.9644, 0.1229]], "relaxed_in": "r²SCAN", "starting_structure": "a calculated one from the Alexandria database"}, "ground_state": {"method": "r²SCAN", "program": "dft", "energy_above_hull_meV_per_atom": 69}, "notes_on_the_results": {"notes": ["By their coarse meshes of k-points, the list's energies can be several meV off.", "Spins are opposed in 2/3 of the Mn–Mn pairs at 4.48 Å and in 1/3 at 5.14 Å. The spins form (110) layers 2.2 Å apart, two up and two down.", "This is the lowest state found from 19 collinear starts. The list's distances and energies, per Mn, are from rougher runs with fewer k-points, on one structure close to the final one. With the two compared states relaxed and with the full k-points, this state lies 60 meV per Mn below parallel spins. The list leaves out further states, from +15.4 up. In the list, the states at −60 and 0 are metals.", "In its magnetic order, a distortion strains the crystal by up to 0.5% and shifts atoms by up to 0.05 Å, which is averaged out in the structure that is given.", "Without a U, the gap in r²SCAN of a compound with moments on an open d shell can be several times too narrow."]}}